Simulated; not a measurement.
{"formula": "Ba3(CO3)Cl4", "space_group": "Pnma", "property": "Bader charges", "method": {"name": "r²SCAN, with Bader's analysis of the density", "program": "our DFT code", "known_error": "In our tests on over 100 crystals, our DFT code's and VASP's mean charges of an element differed by 0.01 e in the median, and by about 0.3 e at most, in perchlorates, where our DFT code's match a calculation with all the electrons."}, "notes": ["A Bader charge is not an oxidation state: in a salt it's usually smaller, and in an alloy it also counts how the atoms share the space.", "Our own script averages the atoms' charges, and gives any maximum of the density on a bond between two like atoms of a non-metal or metalloid to those atoms.", "The remaining notes are on the crystal's structure and ground state.", "The gap in r²SCAN is typically 20 to 30% too narrow, by our tests."], "structure": {"cell": {"a": 8.411, "b": 9.557, "c": 12.472}, "sites": [["Ba", "4c", 0.045, 0.25, 0.0354], ["Ba", "8d", 0.0501, 0.5075, 0.3195], ["C", "4c", 0.2775, 0.25, 0.2887], ["O", "4c", 0.1403, 0.25, 0.2437], ["O", "8d", 0.1573, 0.6324, 0.8137], ["Cl", "4c", 0.1617, 0.25, 0.7965], ["Cl", "4c", 0.4514, 0.25, 0.0143], ["Cl", "8d", 0.1952, 0.5409, 0.08]], "relaxed_in": "r²SCAN", "starting_structure": "a calculated one from the Materials Project"}, "values": {"mean_charges_e": {"Ba": 1.64, "C": 2.33, "O": -1.33, "Cl": -0.82}, "mean_basin_volumes_Å3": {"Ba": 25.4, "C": 3.3, "O": 14.5, "Cl": 31.9}}, "ground_state": {"method": "r²SCAN", "program": "our DFT code", "energy_above_hull_meV_per_atom": 0, "magnetic_order": "none"}, "run_times": {"this_property": ["Our DFT code, r²SCAN single point with Bader charges (44 atoms, 54 k-points): 36 s on 16 vCPUs (AMD EPYC)."]}}